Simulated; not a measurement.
{"formula": "ThC2", "space_group": "C2/c", "property": "electric field gradients and quadrupole couplings", "method": {"name": "r²SCAN", "program": "dft", "known_error": "In our tests on 74 crystals, 83 quadrupole couplings of various elements lay typically 10% from the measured ones, and within 25% four times in five, though small ones can be far off."}, "notes": ["The gradients are for atoms at rest. Vzz is the tensor's principal value of largest size. A coupling is the size of eQVzz/h, for the isotope's tabulated quadrupole moment Q (Stone, IAEA, INDC(NDS)-0833, 2021).", "Spin–orbit coupling is left out, which can move the gradients at and beside Th. In our tests it moved some heavy elements' by next to nothing, and Bi's in Bi₂Se₃ by over half.", "We haven't compared a gradient at Th with measurement, so the known error doesn't cover it."], "caution": "Some of these results are doubtful; see the notes after them.", "structure": {"cell": {"a": 6.732, "b": 4.255, "c": 6.749, "beta": 103.49}, "sites": [["Th", "4e", 0, 0.2109, 0.25], ["C", "8f", 0.1992, 0.3673, 0.947]], "relaxed_in": "r²SCAN", "starting_structure": "a calculated one from the Materials Project"}, "values": {"sites": {"Th": {"Vzz_1e21_V_per_m2": 13.6, "asymmetry": 0.04, "Vzz_axis": "at 62° to its shortest bond (to C)", "isotope": "229Th", "quadrupole_coupling_size_MHz": 1025, "highest_NQR_line_MHz": 307}, "C": {"Vzz_1e21_V_per_m2": -4.62, "asymmetry": 0.29}}}, "ground_state": {"method": "r²SCAN", "program": "dft", "energy_above_hull_meV_per_atom": 0, "magnetic_order": "none"}, "notes_on_the_results": {"notes": ["At C, a coarser mesh of k-points may change the gradient by up to a quarter, or by 0.04 × 10²¹ V/m² where it is small.", "The remaining notes are on the crystal's structure and ground state.", "Learned potentials relaxed some other structures of this formula and put them higher, and DFT didn't calculate them, so one may still be lower."]}, "run_times": {"this_property": ["r²SCAN single point with electric field gradients, 2 runs (6 atoms): 7 s (2,048 k-points) and 11 s (4,410 k-points) on 16 vCPUs (AMD EPYC)."]}}